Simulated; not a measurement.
{"formula": "Mg2SiO4", "space_group": "Fd-3m", "property": "point defect", "of": {"defect": "interstitial H"}, "method": {"name": "r²SCAN supercell at one k-point, searched from several starting structures in PBEsol, corrected for its size, and set against HSE06's band edges", "program": "VASP 6.6.1, with our DFT code for the band edges and the permittivity, and pydefect 0.10.1 for the correction", "known_error": "Hydrogen's levels were 0.07 eV from measured ones on average in eight semiconductors, though in wide gaps it came out deep where a shallow state is also seen; formation energies were 0.5 eV off for Schottky and Frenkel pairs, nearly all in halides, and a like calculation of neutral oxygen vacancies was 0.8 eV off."}, "notes": ["Charges from +1 to −1 were calculated, in a supercell of 84 atoms whose images lie 9.9 Å apart. There, at one mean-value k-point, away from Γ, VASP relaxed ten defect structures with PBEsol, and then, with r²SCAN, the best at each charge that the defect held. A relaxation stops, often at its first step in the second functional, once it is predicted to gain under 4 meV more in the first or 8 meV in the second, and that gain is counted. One that runs out of steps may have up to 50 meV left. The size correction (after Kumagai and Oba) uses a static permittivity of 7.5.", "Only its likeliest places were calculated, so a lower one may have been missed. Only the nearest neighbours are listed, so longer bonds may be left out. HSE06 often makes so wide a gap too narrow, by a few tenths of an eV or, in the widest, by over 2 eV, so levels may lie further from one edge or both than is given, and one just inside the true gap may be missed. The edges' error also passes into the formation energies of charged states, and of those with a shallow or localised carrier.", "The remaining notes are on the crystal's structure and ground state.", "A real form can lie above another if it is made at high pressure or temperature. DFT can also misrank two forms, as r²SCAN puts rutile above anatase, and hcp Co above bcc.", "The gap in r²SCAN is typically 20 to 30% too narrow, by our tests."], "structure": {"origin_choice": 2, "cell": {"a": 8.061}, "sites": [["Mg", "16c", 0, 0, 0], ["Si", "8b", 0.375, 0.375, 0.375], ["O", "32e", 0.2558, 0.2558, 0.2558]], "relaxed_in": "r²SCAN", "starting_structure": "a calculated one from the Materials Project"}, "values": {"host_band_gap_eV": 6.98, "stable_charges": [1, -1], "transition_levels": [{"charges": "+1/-1", "above_valence_band_eV": 4.89, "below_conduction_band_eV": 2.09}], "formation_energy_with_fermi_level_at_valence_band_top_eV": {"+1": -1.55, "0": 4.25, "-1": 8.23}, "formation_energy_with_fermi_level_in_mid_gap_eV": 1.94, "growth_for_these_energies": {"favours_the_defect": "most", "chemical_potentials_from_elements_at_0_K_eV": {"H": -0.71}, "in_equilibrium_with": ["H₂ gas at 1000 K and 1 bar"]}}, "ground_state": {"method": "r²SCAN", "program": "our DFT code", "energy_above_hull_meV_per_atom": 55, "magnetic_order": "none"}, "notes_on_the_results": {"notes": ["Aligned by the mean electrostatic potential, HSE06's valence-band top lies 0.89 eV below r²SCAN's, and its conduction-band bottom 0.13 eV above r²SCAN's, whose gap is 5.95 eV with the supercell's settings. Unless it is said below, a deep level stays put while those edges move, so its depth changes by that edge's shift.", "The level (+1/−1) takes more than one electron at once (negative U), and there the charge 0 lies 0.91 eV higher.", "At a charge of +1, it has 1 O at 1.02 Å. At a charge of −1, it has 2 Si at 1.56 Å.", "H₂ is taken as no richer than at 1000 K and 1 bar, and all else is at 0 K. Steam and hydrogen's other gaseous compounds are counted only as solids at 0 K, so in a crystal that hydrogen reduces easily the true formation energy is higher. With the Fermi level less than 1.55 eV above the valence-band top its energy is below zero, so it would form until it had pushed the Fermi level back.", "The remaining notes are on the crystal's structure and ground state.", "The crystal lies 55 meV per atom above another structure of this formula, a measured one (COD 9014297) in space group Pnma."]}, "run_times": {"this_property": ["Our DFT code, r²SCAN single point (14 atoms, 4×4×4 k-mesh): 2 s on 4 vCPUs (AMD EPYC 9R45).", "Our DFT code, HSE06 single point with band energies (14 atoms, 4×4×4 k-mesh, bands at 1 k-point): 18 s on 16 vCPUs (AMD EPYC).", "Our DFT code, r²SCAN single point with band energies (14 atoms, 5×5×5 k-mesh, bands at 4 k-points): 6 s on 4 vCPUs (AMD EPYC).", "Our DFT code, r²SCAN DFPT Γ-point phonons, permittivity and Born charges with their ground state (14 atoms, 4×4×4 k-mesh, further k-points of its own for the field's response): 22 s on 4 vCPUs (AMD EPYC 9R45).", "pydefect, finite-size charge corrections, 10 runs: 2 to 3 s each on 4 vCPUs (AMD EPYC), summing to 22 s.", "Its runs, timed or not, include those on the perfect crystal, and any on an element, but not those behind its hull of competing phases."]}}